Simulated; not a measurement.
{"formula": "Sr3Co2TaO9", "space_group": "C2", "property": "refractive index and optical absorption", "method": {"name": "r²SCAN+U by independent particles, moved to HSE06's gap, without excitons, local fields, phonons or spin–orbit coupling", "program": "dft", "known_error": "We have no test on magnets, and in our tests on 54 other crystals with direct gaps over 1.2 eV, it missed the refractive index measured below the gap by 3% on average."}, "notes": ["Spin–orbit coupling, which is left out, narrows the band gap by an estimated 0.06 eV, and may move the onsets by as much.", "HSE06 can hold up moments and open a false gap in a compound that is really a metal, as many with one d electron or a mixed valence are.", "The onsets share the error of HSE06's gap. In our tests on 44 magnetic insulators of 3d metals, HSE06 missed the measured gap, mostly an edge of absorption, by 0.7 eV on average, and was usually too wide.", "The remaining notes are on the crystal's structure and ground state.", "In our tests on oxides, the gap in r²SCAN with a U missed measured ones by 0.5 eV on average, and was about as often too wide as too narrow.", "r²SCAN+U can choose the wrong magnetic order, or give one to a crystal that really has none.", "With a U, an order of the d orbitals can distort a crystal far more than it really does."], "caution": "Some of these results are doubtful; see the notes after them.", "values": {"refractive_index_at_long_wavelengths": 2.84, "electronic_permittivity": 8.09, "refractive_index_at_589_nm": 2.65, "refractive_index_at_589_nm_by_polarisation": {"at 29° from a": 1.84, "along b": 2.9, "at 30° from c": 3.19}, "birefringence_at_long_wavelengths": 0.795, "birefringence_at_589_nm": 1.351, "abbe_number": null, "onset_of_direct_absorption_at_1_per_μm_eV": 1.28, "onset_above_band_gap_eV": 0.03, "onset_of_direct_absorption_at_10_per_μm_eV": 1.42, "direct_absorption_at_589_nm_per_μm": 22, "efficiency_of_an_ideal_solar_cell_0.5_μm_thick_by_direct_absorption_percent": 31.8}, "structure": {"cell": {"a": 9.61, "b": 5.558, "c": 6.805, "beta": 90.55}, "sites": [["Sr", "2a", 0, 0, 0], ["Sr", "4c", 0.1655, 0.5024, 0.3239], ["Co", "4c", 0.1665, 0.5038, 0.8384], ["Ta", "2b", 0, 0.0072, 0.5], ["O", "2a", 0, 0.4853, 0], ["O", "4c", 0.082, 0.7702, 0.6728], ["O", "4c", 0.0845, 0.2717, 0.6658], ["O", "4c", 0.1673, 0.0115, 0.3359], ["O", "4c", 0.2496, 0.2043, 0.9936]], "relaxed_in": "r²SCAN+U (U = 2.3 eV on Co)", "starting_structure": "a calculated one from the Alexandria database"}, "ground_state": {"method": "r²SCAN+U", "program": "dft", "energy_above_hull_meV_per_atom": 34, "magnetic_order": "antiferromagnetic"}, "notes_on_the_results": {"notes": ["Every transition is moved up by 0.81 eV, which makes the least direct gap 1.28 eV, as in HSE06. The band gap in HSE06 is 1.24 eV, and without phonons nothing is absorbed between the two.", "The transition across r²SCAN+U's least direct gap is weak: its Kane energy 2|p|²/m is 0.43 eV, as a mean over polarisations. No transition at that point up to 3.0 eV higher has a mean Kane energy of 1 eV.", "Some polarisation reaches 1 per μm at 1.28 eV, and at 1.45 eV all of them do, a spread of 0.18 eV. The first polarisation lies at 41° from a and the last along b, 90° apart.", "Up to 8 eV, the mean ε₂, smoothed by 0.1 eV, has peaks of 12 at 1.5 eV, 5.9 at 2.2 eV, 5.2 at 3.6 eV and 4.6 at 6.9 eV.", "Light of 589 nm lies above the direct gap, so the index there is the real part of a complex one, which we haven't tested and which can change fast with the wavelength. The mean index doesn't rise from 656 nm to 486, where it is 2.66 and 2.01, so it has no Abbe number.", "Sunlight (AM1.5G) offers 37.8 mA/cm² above the band gap of 1.24 eV, of which a film 500 nm thick on a mirror, with no reflection at its front, absorbs 36.4. With only the radiative loss of a perfect absorber with that gap, a film's efficiency would be 31.8%. That is as uncertain as the absorption near the edge.", "The shift exceeds the gap that it corrects, so the strength of the absorption near the edge is uncertain. Where that absorption is strong, the index is uncertain too, even at long wavelengths. In a magnet one shift for all transitions is crude, and those within an ion's own shell, which colour many such crystals, are missing.", "The remaining notes are on the crystal's structure and ground state.", "The crystal's relaxation began in space group P-3m1 with 15 atoms in the primitive cell, and didn't keep that symmetry."]}, "run_times": {"this_property": ["HSE06 single point with band energies (30 atoms, 18 k-points, bands at 10 k-points, spin-polarised): 2.3 min on 16 vCPUs (AMD EPYC).", "r²SCAN+U single point with independent-particle optics (30 atoms, 120 k-points, 60-point k-mesh for the optics, 273 bands, k·p interpolation between the k-points, spin-polarised): 2.9 min on 16 vCPUs (AMD EPYC).", "r²SCAN+U single point with independent-particle optics (30 atoms, 120 k-points, 1 k-point for the optics, 95 empty bands, spin-polarised): 3.2 min on 16 vCPUs (AMD EPYC).", "Together these used 2.2 vCPU-hours."]}}